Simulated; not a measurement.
{"subject": "Diffusion of one Co adatom on Si(111), with one CH₃ on each top Si atom", "series": ["Adatoms on Si(111), with one CH₃ on each top Si atom, in which the adatom changes"], "substrate": "The cell has C₉H₃₆Si₅₄ and one adatom, in 11.53 × 11.53 Å at 120°, and is 26.4 Å high. The slab was cut from the bulk crystal, with 3 bilayers and an H-capped back. The lowest bilayer and its H are held. Its lattice constants are r²SCAN+rVV10's. The clean slab was relaxed in each semilocal method, also from one random shake, which found nothing lower by over 0.02 eV.", "method": {"r²SCAN+rVV10": "Plane-wave PAW in the DFT code, with a cutoff of 510 eV (the middle of a smooth one), 2 × 2 k-points centred on Γ, Gaussian smearing of 0.01 eV extrapolated to zero, and a dipole correction. Spin is collinear, with a free moment. Each site and saddle is converged to 0.03 eV/Å on DFT's own forces, and each saddle's DFT curvature along its path is negative or nearly zero, unless a doubt says otherwise. Forces had an SCF tolerance of 1e-6 eV an atom, which is looser than the default. Each energy had the default, and the program's search for lower electronic states.", "rev-vdW-DF2": "Converged in the same way in the same cell, with a cutoff of 510 eV. Its points began at r²SCAN+rVV10's, and it had no search of its own for other sites or paths.", "PBEsol": "Converged in the same way in the same cell, with a cutoff of 510 eV. Its points began at r²SCAN+rVV10's, and it had no search of its own for other sites or paths.", "HSE06+D3(BJ)": "Single points on r²SCAN+rVV10's structures, at 510 eV, with the search for lower electronic states. D3 has its published weights, under which its coefficients can jump along a path, so the barriers are HSE06's without it. Only each route's highest saddle was repeated.", "search": "The learned potential PET-OMat-S v1.0.0, corrected to this case's 192 r²SCAN+rVV10 points, proposed the structures. From 8 unlike places it found 45 sites and traced 12 paths between sites. Exchange with the surface's atoms isn't covered. Those counts may include copies that differ only by a turn of a methyl group. Every energy here is DFT's, but which sites a saddle joins, and the stability of each point in other directions, rest on that corrected potential. Two uncorrected potentials also relaxed starts on and between the surface's caps, and gave no new low site. Routes that stop at a minimum beneath the surface weren't sought.", "left_out": "The energies have no zero-point or thermal part, and no spin–orbit coupling. The cell is neutral, and the surface has no defects but those named."}, "known_errors": ["Against 87 measured barriers on flat faces, mostly of metals, r²SCAN+rVV10's median error is 26% (0.08 eV), more often too high than too low, which misses our mark of 20%. Between cases that share an adatom or a substrate and differ by over 0.1 eV, it has the right order in 169 of 186 pairs, with a mean error of 47% of the mean difference. The measurements have errors too, and those of different laboratories sometimes differ severalfold. Only 9 of them aren't on metals (Ge(001), Si(001), TiO2(110), graphene), and there the median error is 31% (0.09 eV), or 26% in PBEsol.", "Against 26 measured adsorption energies of metal atoms, nearly all on metals, r²SCAN+rVV10's median error is 26% (0.53 eV; always guessing the measured median gives 15%), and it binds too strongly in 21. That misses our mark of 10%.", "A harder search from other starts, begun on another potential, was made for 19 random cases of this sort (4 slower ones, on the less symmetric faces above all, had not ended, and may do worse). It changed 1 of 18 barriers by over 0.03 eV (+0.12 eV), and 3 more had a value in only one of the searches. Rearranged structures are only met by chance, and it met one over 0.1 eV below the usual search's lowest in 4 of those cases. In one its lowest site was 0.1 eV (3%) lower.", "Thicker or wider slabs of this sort weren't tried with an adatom."], "meanings": "An adsorption energy is from the clean slab and the free atom, and is negative where the atom binds. A barrier for hopping is the highest saddle on the lowest route that was found from the adatom's lowest site to a copy of it, less that site's energy. A structure counts as rearranged, and not as a site, if an atom of the slab has left its place, or if the adatom lies over 2 Å below where it would touch the slab from above (by covalent radii). The capping C isn't counted in that height, so a site may lie between the caps or under them. At a site no such C has come off the slab. Hydrogen isn't counted in that height, and at a site the hydrogens may have turned, and one may have left its atom, by up to 4.2 Å.", "doubts": ["Some of these results are doubtful; see the notes after them."], "energies_eV": {"adsorption energy": {"r²SCAN+rVV10": -3.121, "rev-vdW-DF2": -3.603, "PBEsol": -4.592, "HSE06+D3(BJ)": -1.971}, "adsorption energy in a structure with a surface bond to H opened": {"r²SCAN+rVV10": -0.943, "rev-vdW-DF2": -0.704, "PBEsol": -1.16}, "adsorption energy in the rearranged structure": {"r²SCAN+rVV10": -3.274}}, "not_found": ["r²SCAN+rVV10 has no barrier for hopping in the easiest direction, as its search ended at its limit of paths or time with no route for that."], "agreement_between_methods": ["The adsorption energy spans 2.621 eV among these 4 methods, or 79% of their mean size.", "The adsorption energy in a structure with a surface bond to H opened spans 0.456 eV among these 3 methods, or 49% of their mean size.", "They agree on the sign of each energy that more than one of them gives."], "sites_and_saddles_in_r²SCAN+rVV10": {"lowest site": {"nearest_neighbours_A": "1 Si at 2.27, 1 Si at 2.28, 2 Si at 2.29, 2 Si at 2.39", "height_over_the_clean_slab's_outermost_atom_A": -3.02, "most_displaced_atom_of_the_slab_but_any_H_that_keeps_its_bond": "Si, by 0.10 Å", "adatom's_Bader_charge_e": -0.24, "adatom's_Hirshfeld_moment_muB": 0.75, "cell's_moment_muB": 1.0, "highest_filled_and_lowest_empty_level_at_the_sampled_k_points_from_the_vacuum_eV": {"r²SCAN+rVV10": [-3.57, -3.22], "HSE06+D3(BJ)": [-3.81, -2.66]}, "atoms_around_the_adatom_A": "Co 0.00 0.00 0.00; Si 0.00 2.27 -0.08; Si -0.01 -2.14 0.80; Si 2.02 -1.07 -0.08; Si -2.02 -1.07 -0.08; Si 1.95 1.12 0.80; Si -1.95 1.13 0.80; Si 0.00 0.05 -3.18; Si 1.94 -1.07 -2.42; Si -1.94 -1.07 -2.42; Si 0.00 2.28 -2.43; H -0.48 -1.36 3.12; H -0.95 1.19 3.09; H 1.47 0.30 3.11; C 0.00 -2.24 2.70; C 1.98 1.18 2.70; C -1.98 1.18 2.71; H 1.02 -2.27 3.07; H 1.46 2.06 3.07; H -2.47 0.29 3.10"}, "rearranged structure": {"energy_over_the_lowest_site_eV": -0.154, "place": "beneath the surface", "nearest_neighbours_A": "2 Si at 2.32, 1 Si at 2.43, 1 Si at 2.50, 1 Si at 2.51, 1 Si at 2.67, 1 Si at 2.69, 1 Si at 2.73, 1 Si at 2.75", "height_over_the_clean_slab's_outermost_atom_A": -4.82, "most_displaced_atom_of_the_slab_but_any_H_that_keeps_its_bond": "Si, by 0.09 Å", "adatom's_Bader_charge_e": 0.05, "adatom's_Hirshfeld_moment_muB": 1.0, "cell's_moment_muB": 1.0, "highest_filled_and_lowest_empty_level_at_the_sampled_k_points_from_the_vacuum_eV": {"r²SCAN+rVV10": [-3.29, -2.94]}, "atoms_around_the_adatom_A": "Co 0.00 0.00 0.00; Si -1.98 1.01 -0.66; Si 1.99 1.01 -0.65; Si 0.01 -2.35 -0.60; Si 0.01 2.07 -1.40; Si 0.01 -0.17 2.50; Si -1.91 -1.23 -1.40; Si 1.94 -1.23 -1.40; Si -1.91 0.95 1.70; Si 1.94 0.95 1.71; Si 0.02 -2.40 1.75"}, "structure with a surface bond to H opened": {"found": "Apart from the search, by a relaxation that began with the atom inside such a bond. Here one C–H bond has gone from 1.09 to 3.13 Å, with that H 1.56 Å from the adatom. Any other method relaxed this structure.", "nearest_neighbours_A": "1 H at 1.56, 1 C at 1.97", "height_over_the_clean_slab's_outermost_atom_A": 0.57, "most_displaced_atom_of_the_slab_but_any_H_that_keeps_its_bond": "H, by 2.36 Å, with its neighbours 1 Co at 1.56 Å", "adatom's_Hirshfeld_moment_muB": 2.53, "atoms_around_the_adatom_A": "Co 0.00 0.00 0.00; H -0.17 -0.05 1.55; C 1.57 0.72 -0.93; H 0.46 -1.81 -0.64; H -1.87 -0.23 -0.64; H -1.59 1.57 -0.60; H 2.39 0.07 -0.58; H 1.77 1.72 -0.54; C -2.22 0.76 -1.00; H -1.25 -2.38 -0.51; C -0.28 -2.56 -0.98; Si 1.57 0.74 -2.81; H 0.26 3.25 -0.57; H -3.20 0.87 -0.53; H 0.10 -3.50 -0.57; Si -2.26 0.77 -2.92; H 2.54 -2.77 -0.55; Si -0.33 -2.57 -2.89; Si -0.32 1.87 -3.66; H -3.83 -1.58 -0.58"}}, "clean_surface": {"band_edges_on_a_Γ_centred_3x3_mesh_from_the_vacuum_eV": {"r²SCAN+rVV10": [-3.96, -2.72], "HSE06+D3(BJ)": [-4.23, -2.56]}, "the_same_at_the_k_points_of_the_adatom's_runs,_which_can_miss_the_edges": {"r²SCAN+rVV10": [-3.96, -2.73], "HSE06+D3(BJ)": [-4.23, -2.56]}}, "free_atom": {"moment_muB": {"r²SCAN+rVV10": 3.0, "rev-vdW-DF2": 3.0, "PBEsol": 3.0, "HSE06+D3(BJ)": 3.0}}, "notes_on_the_results": {"doubts": ["The search's lowest site opens no bond of the surface's caps. A separate start, with the atom inside one of the surface's bonds to H, ended with one C–H bond open, 2.18 eV higher in r²SCAN+rVV10. That is only a local minimum, and other such structures, which can be far lower, weren't sought.", "The search in r²SCAN+rVV10 stopped at its limit of paths or time, with rival routes untraced, so a barrier may be too high.", "The search met a structure in which the atom has gone beneath the surface, or displaced or reacted with its atoms, and which is 0.15 eV lower in r²SCAN+rVV10. So any barriers are those of a metastable adatom, and the barrier to that structure, which wasn't calculated, may be lower.", "At the lowest site the atom lies within the top layers, with six or more of their atoms around it, so it is no ordinary adatom."]}, "run_times": ["r²SCAN+rVV10 relaxation of a clean slab (99 atoms): 86 s on 16 vCPUs (AMD EPYC).", "search for sites and paths on the learned potential PET-OMat-S v1.0.0 (100 atoms): 5,192 s on 8 vCPUs (Intel Xeon).", "r²SCAN+rVV10 single points that steer the search in the DFT code, 34 runs (100 atoms): 110 to 662 s each on 16 vCPUs (AMD EPYC, AMD EPYC 9755, Intel Xeon, Intel Xeon 6975P-C).", "search for sites and paths on the learned potential PET-OMat-S v1.0.0, corrected to the DFT points so far, 6 runs (100 atoms): 22,104 to 34,723 s each on 16 vCPUs (AMD EPYC, Intel Xeon).", "r²SCAN+rVV10 points that settle a minimum, and its search for lower states, in the DFT code, 3 runs (100 atoms): 294 to 717 s each on 16 vCPUs (AMD EPYC, Intel Xeon).", "r²SCAN+rVV10 points that settle a saddle, and its search for lower states, in the DFT code (100 atoms): 518 s on 16 vCPUs (Intel Xeon).", "r²SCAN+rVV10 single points that steer the search in the DFT code, 21 runs (100 atoms): 13 to 35 s each on one H100.", "r²SCAN+rVV10 points that settle a minimum, and its search for lower states, in the DFT code, 9 runs (100 atoms): 34 to 99 s each on one H100.", "r²SCAN+rVV10 points that settle a saddle, and its search for lower states, in the DFT code, 4 runs (100 atoms): 36 to 67 s each on one H100.", "search for sites between the caps, on the learned potential PET-OMat-S v1.0.0 (100 atoms): 73 s on 16 vCPUs (AMD EPYC).", "search for sites between the caps, on the learned potential PET-MAD-S v1.6.0 (100 atoms): 68 s on 16 vCPUs (Intel Xeon).", "r²SCAN+rVV10 single point of a clean slab, with the search for lower states, in the DFT code (99 atoms): 66 s on 16 vCPUs (AMD EPYC).", "r²SCAN+rVV10 states of a free atom in the DFT code (1 atoms): 152 s on 8 vCPUs (AMD EPYC).", "r²SCAN+rVV10 single point of a clean slab, for its band edges, in the DFT code (99 atoms): 8 s on one H200.", "rev-vdW-DF2 relaxation of a clean slab, 2 runs (99 atoms): 27 to 141 s each on 16 vCPUs (AMD EPYC).", "rev-vdW-DF2 points that settle a minimum, and its search for lower states, in the DFT code, 2 runs (100 atoms): 37 to 45 s each on one H100.", "PBEsol relaxation of a clean slab, 2 runs (99 atoms): 20 to 105 s each on 16 vCPUs (AMD EPYC, Intel Xeon).", "PBEsol points that settle a minimum, and its search for lower states, in the DFT code, 2 runs (100 atoms): 39 to 46 s each on one H100.", "rev-vdW-DF2 single point of a clean slab, with the search for lower states, in the DFT code (99 atoms): 82 s on 16 vCPUs (AMD EPYC).", "rev-vdW-DF2 states of a free atom in the DFT code (1 atoms): 67 s on 8 vCPUs (AMD EPYC).", "PBEsol single point of a clean slab, with the search for lower states, in the DFT code (99 atoms): 137 s on 16 vCPUs (Intel Xeon).", "PBEsol states of a free atom in the DFT code (1 atoms): 52 s on 8 vCPUs (AMD EPYC).", "HSE06+D3(BJ) single point of a clean slab, with the search for lower states, in the DFT code (99 atoms): 576 s on 32 vCPUs (AMD EPYC 9755).", "HSE06+D3(BJ) states of a free atom in the DFT code (1 atoms): 136 s on 8 vCPUs (AMD EPYC).", "HSE06+D3(BJ) single point of a clean slab, for its band edges, in the DFT code (99 atoms): 78 s on 32 vCPUs (AMD EPYC 9755).", "HSE06+D3(BJ) single points, with the search for lower states, in the DFT code (100 atoms): 57 s on one H100."]}